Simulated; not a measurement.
{"formula": "TlMnInBr6", "space_group": "P-31c", "property": "Bader charges", "method": {"name": "r²SCAN+U+rVV10 (U = 1.7 eV on Mn), with Bader's analysis of the density", "program": "our DFT code", "known_error": "In our tests on over 100 crystals, our DFT code's and VASP's mean charges of an element differed by 0.01 e in the median, and by about 0.3 e at most, in perchlorates, where our DFT code's match a calculation with all the electrons."}, "notes": ["A Bader charge is not an oxidation state: in a salt it's usually smaller, and in an alloy it also counts how the atoms share the space.", "Our own script averages the atoms' charges, and gives any maximum of the density on a bond between two like atoms of a non-metal or metalloid to those atoms.", "The values leave out spin–orbit coupling.", "The remaining notes are on the crystal's structure and ground state.", "In our tests on five chlorides and bromides, the gap in r²SCAN with a U was up to 1.5 eV too narrow.", "r²SCAN+U+rVV10 can choose the wrong magnetic order, or give one to a crystal that really has none."], "values": {"mean_charges_e": {"Tl": 0.72, "Mn": 1.36, "In": 1.54, "Br": -0.6}, "mean_basin_volumes_Å3": {"Tl": 32.7, "Mn": 12.3, "In": 15.2, "Br": 38.1}}, "structure": {"cell": {"a": 6.947, "c": 14.13}, "sites": [["Tl", "2b", 0, 0, 0], ["Mn", "2c", "1/3", "2/3", 0.25], ["In", "2d", "2/3", "1/3", 0.25], ["Br", "12i", -0.0002, 0.3711, 0.1399]], "relaxed_in": "r²SCAN+U+rVV10 (U = 1.7 eV on Mn)", "starting_structure": "a calculated one from the Alexandria database"}, "ground_state": {"method": "r²SCAN+U+rVV10", "program": "our DFT code", "energy_above_hull_meV_per_atom": 31, "magnetic_order": "antiferromagnetic"}, "notes_on_the_results": {"notes": ["The basins leave out 2% of the cell, where the density is under 0.001 electrons per bohr³."]}, "run_times": {"this_property": ["Our DFT code, r²SCAN+U+rVV10 single point with Bader charges (36 atoms, 54 k-points, spin-polarised): 2.7 min on 16 vCPUs (Intel Xeon)."]}}